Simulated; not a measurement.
{"series": "Ions by the loss of X from BX3, in the gas", "what_changes": "the ligand X", "about": "These values are gathered from the members' own records, and the series may have further members that aren't given here. A pair of members is compared in the methods that have both. The methods disagree on it if two put it in opposite orders, each by more than any stated margin, and it's otherwise too close to tell if one is within that margin. Signs are counted likewise. A percentage is null where the mean size is within the margin. Agreement between methods doesn't show that they're right.", "quantities": [{"quantity": "the threshold at 0 K of dissociative attachment, with the electron on what is lost, in eV", "methods_and_checks": ["A threshold is the least energy that an electron has to bring for the parts at rest, with no barrier or resonance calculated, and a negative one means that the step gives out energy. Single points in PySCF, in a triple-zeta basis with diffuse functions (quadruple zeta for CCSD(T)), on ωB97X-D3(BJ) structures, with a shared spin–orbit shift and, unless the value is vertical, zero-point energy. A member may never have been made. Each ion has the lowest form that any start reached. Other isomers weren't searched for, and may lie lower. Thresholds of attachment aren't checked against measurements."], "members": [{"member": "e⁻ + BH3 → BH2 + H⁻ (X = H)", "ωB97M-V": 3.76, "PBE0-D3(BJ)": 3.73, "r²SCAN-D4": 3.6, "B2GP-PLYP-D3(BJ)": 3.9, "CCSD(T)": 3.75}, {"member": "e⁻ + BMe3 → BMe2 + CH3⁻ (X = Me)", "ωB97M-V": 4.43, "PBE0-D3(BJ)": 4.37, "r²SCAN-D4": 4.2, "B2GP-PLYP-D3(BJ)": 4.37, "CCSD(T)": 4.35}, {"member": "e⁻ + BEt3 → BEt2 + C2H5⁻ (X = Et)", "ωB97M-V": 4.56, "PBE0-D3(BJ)": 4.48, "r²SCAN-D4": 4.33, "B2GP-PLYP-D3(BJ)": 4.49, "CCSD(T)": 4.48}, {"member": "e⁻ + B(iPr)3 → B(iPr)2 + iPr⁻ (X = iPr, isopropyl)", "ωB97M-V": 4.45, "PBE0-D3(BJ)": 4.3, "r²SCAN-D4": 4.1, "B2GP-PLYP-D3(BJ)": 4.36}, {"member": "e⁻ + B(CF3)3 → B(CF3)2 + CF3⁻ (X = CF3, trifluoromethyl)", "ωB97M-V": 2.61, "PBE0-D3(BJ)": 2.61, "r²SCAN-D4": 2.5, "B2GP-PLYP-D3(BJ)": 2.56}, {"member": "e⁻ + B(vinyl)3 → B(vinyl)2 + C2H3⁻ (X = vinyl, vinyl)", "note": "In the reference determinant of B2GP-PLYP-D3(BJ), B(vinyl)2 is a mixture of spins (⟨S²⟩ is 0.92, against 0.75 for a pure doublet), which makes B2GP-PLYP-D3(BJ) less sure.", "ωB97M-V": 3.9, "PBE0-D3(BJ)": 3.82, "r²SCAN-D4": 3.58, "B2GP-PLYP-D3(BJ)": 4.05, "CCSD(T)": 4.04}, {"member": "e⁻ + B(SiH3)3 → B(SiH3)2 + SiH3⁻ (X = SiH3, silyl)", "ωB97M-V": 2.07, "PBE0-D3(BJ)": 2.09, "r²SCAN-D4": 1.98, "B2GP-PLYP-D3(BJ)": 2.2, "CCSD(T)": 2.09}, {"member": "e⁻ + BF3 → BF2 + F⁻ (X = F)", "ωB97M-V": 4.0, "PBE0-D3(BJ)": 3.89, "r²SCAN-D4": 3.84, "B2GP-PLYP-D3(BJ)": 3.89, "CCSD(T)": 3.98}, {"member": "e⁻ + BCl3 → BCl2 + Cl⁻ (X = Cl)", "ωB97M-V": 1.58, "PBE0-D3(BJ)": 1.49, "r²SCAN-D4": 1.37, "B2GP-PLYP-D3(BJ)": 1.5, "CCSD(T)": 1.52}, {"member": "e⁻ + BBr3 → BBr2 + Br⁻ (X = Br)", "ωB97M-V": 1.02, "PBE0-D3(BJ)": 0.93, "r²SCAN-D4": 0.8, "B2GP-PLYP-D3(BJ)": 0.96, "CCSD(T)": 0.93}, {"member": "e⁻ + B(NCO)3 → B(NCO)2 + NCO⁻ (X = NCO, isocyanato)", "ωB97M-V": 2.22, "PBE0-D3(BJ)": 2.13, "r²SCAN-D4": 2.03, "B2GP-PLYP-D3(BJ)": 2.12, "CCSD(T)": 2.09}, {"member": "e⁻ + B(NH2)3 → B(NH2)2 + NH2⁻ (X = NH2, amido)", "ωB97M-V": 4.75, "PBE0-D3(BJ)": 4.65, "r²SCAN-D4": 4.48, "B2GP-PLYP-D3(BJ)": 4.64, "CCSD(T)": 4.61}, {"member": "e⁻ + B(NHMe)3 → B(NHMe)2 + NHMe⁻ (X = NHMe, methylamido)", "ωB97M-V": 4.75, "PBE0-D3(BJ)": 4.6, "r²SCAN-D4": 4.43, "B2GP-PLYP-D3(BJ)": 4.64, "CCSD(T)": 4.63}, {"member": "e⁻ + B(OH)3 → B(OH)2 + OH⁻ (X = OH, hydroxo)", "ωB97M-V": 4.62, "PBE0-D3(BJ)": 4.53, "r²SCAN-D4": 4.41, "B2GP-PLYP-D3(BJ)": 4.49, "CCSD(T)": 4.52}, {"member": "e⁻ + B(OMe)3 → B(OMe)2 + OCH3⁻ (X = OMe, methoxo)", "ωB97M-V": 4.33, "PBE0-D3(BJ)": 4.11, "r²SCAN-D4": 4.01, "B2GP-PLYP-D3(BJ)": 4.22, "CCSD(T)": 4.29}, {"member": "e⁻ + B(OEt)3 → B(OEt)2 + OEt⁻ (X = OEt, ethoxo)", "ωB97M-V": 4.26, "PBE0-D3(BJ)": 4.03, "r²SCAN-D4": 3.89, "B2GP-PLYP-D3(BJ)": 4.14, "CCSD(T)": 4.19}, {"member": "e⁻ + B(OiPr)3 → B(OiPr)2 + OiPr⁻ (X = OiPr, isopropoxo)", "ωB97M-V": 4.18, "PBE0-D3(BJ)": 3.95, "r²SCAN-D4": 3.82, "B2GP-PLYP-D3(BJ)": 4.05}, {"member": "e⁻ + B(SH)3 → B(SH)2 + SH⁻ (X = SH, sulfanyl)", "ωB97M-V": 2.08, "PBE0-D3(BJ)": 2.04, "r²SCAN-D4": 1.88, "B2GP-PLYP-D3(BJ)": 2.07, "CCSD(T)": 2.03}, {"member": "e⁻ + B(SMe)3 → B(SMe)2 + SMe⁻ (X = SMe, methanethiolato)", "ωB97M-V": 2.47, "PBE0-D3(BJ)": 2.43, "r²SCAN-D4": 2.27, "B2GP-PLYP-D3(BJ)": 2.46, "CCSD(T)": 2.43}], "agreement": {"margin": 0.05, "all methods": {"on_each_member's_sign": {"agree": 19, "disagree": 0}, "on_each_pair's_order": {"agree": 158, "disagree": 2, "too_close_to_tell": 11}}, "PBE0-D3(BJ) against ωB97M-V": {"on_each_member's_sign": {"agree": 19, "disagree": 0}, "on_each_pair's_order": {"agree": 166, "disagree": 0, "too_close_to_tell": 5}, "mean_difference": -0.0979, "mean_absolute_difference_as_percent_of_the_mean_size": 2.9, "mean_absolute_difference_in_changes_between_members_as_percent_of_their_mean_size": 5.9}, "r²SCAN-D4 against ωB97M-V": {"on_each_member's_sign": {"agree": 19, "disagree": 0}, "on_each_pair's_order": {"agree": 163, "disagree": 0, "too_close_to_tell": 8}, "mean_difference": -0.238, "mean_absolute_difference_as_percent_of_the_mean_size": 6.8, "mean_absolute_difference_in_changes_between_members_as_percent_of_their_mean_size": 7.0}, "B2GP-PLYP-D3(BJ) against ωB97M-V": {"on_each_member's_sign": {"agree": 19, "disagree": 0}, "on_each_pair's_order": {"agree": 162, "disagree": 2, "too_close_to_tell": 7}, "mean_difference": -0.0489, "mean_absolute_difference_as_percent_of_the_mean_size": 2.7, "mean_absolute_difference_in_changes_between_members_as_percent_of_their_mean_size": 6.8}, "CCSD(T) against ωB97M-V": {"on_each_member's_sign": {"agree": 16, "disagree": 0}, "on_each_pair's_order": {"agree": 115, "disagree": 1, "too_close_to_tell": 4}, "mean_difference": -0.0544, "mean_absolute_difference_as_percent_of_the_mean_size": 2.2, "mean_absolute_difference_in_changes_between_members_as_percent_of_their_mean_size": 5.0}}}, {"quantity": "the threshold at 0 K of dissociative ionisation, in eV", "methods_and_checks": ["A threshold is the least energy that an electron has to bring for the parts at rest, with no barrier or resonance calculated, and a negative one means that the step gives out energy. Single points in PySCF, in a triple-zeta basis with diffuse functions (quadruple zeta for CCSD(T)), on ωB97X-D3(BJ) structures, with a shared spin–orbit shift and, unless the value is vertical, zero-point energy. A member may never have been made. Each ion has the lowest form that any start reached. Other isomers weren't searched for, and may lie lower. The check that follows covers only the members that are marked as within it. On 16 measured thresholds of dissociative ionisation (of halomethanes, three hydrides and three carbonyls), ωB97M-V is off by a mean of 0.25 eV (2.1%), which passes the limit of 3% that was set beforehand, as do its trends."], "members": [{"member": "e⁻ + BH3 → BH2⁺ + H + 2 e⁻ (X = H)", "ωB97M-V": 12.68, "PBE0-D3(BJ)": 12.74, "r²SCAN-D4": 12.83, "B2GP-PLYP-D3(BJ)": 12.61, "CCSD(T)": 12.69}, {"member": "e⁻ + BMe3 → BMe2⁺ + CH3 + 2 e⁻ (X = Me)", "ωB97M-V": 10.35, "PBE0-D3(BJ)": 10.37, "r²SCAN-D4": 10.18, "B2GP-PLYP-D3(BJ)": 10.31, "CCSD(T)": 10.47}, {"member": "e⁻ + BEt3 → BEt2⁺ + C2H5 + 2 e⁻ (X = Et)", "ωB97M-V": 10.06, "PBE0-D3(BJ)": 10.01, "r²SCAN-D4": 9.85, "B2GP-PLYP-D3(BJ)": 9.99, "CCSD(T)": 10.19}, {"member": "e⁻ + B(iPr)3 → B(iPr)2⁺ + iPr + 2 e⁻ (X = iPr, isopropyl)", "ωB97M-V": 9.72, "PBE0-D3(BJ)": 9.6, "r²SCAN-D4": 9.45, "B2GP-PLYP-D3(BJ)": 9.66}, {"member": "e⁻ + B(CF3)3 → B(CF3)2⁺ (rearranged) + CF3 + 2 e⁻ (X = CF3, trifluoromethyl)", "note": "B(CF3)2⁺ has 1 stretched or broken F–C bond (2.44 Å), 1 stretched or broken C–F bond (2.44 Å) and 2 new B–F contacts at a bonding distance (1.35 Å). So this value isn't comparable with an intact ion's.", "ωB97M-V": 9.94, "PBE0-D3(BJ)": 9.93, "r²SCAN-D4": 9.8, "B2GP-PLYP-D3(BJ)": 9.83}, {"member": "e⁻ + B(vinyl)3 → B(vinyl)2⁺ + C2H3 + 2 e⁻ (X = vinyl, vinyl)", "ωB97M-V": 10.77, "PBE0-D3(BJ)": 10.78, "r²SCAN-D4": 10.63, "B2GP-PLYP-D3(BJ)": 10.78, "CCSD(T)": 10.94}, {"member": "e⁻ + B(SiH3)3 → B(SiH3)2⁺ + SiH3 + 2 e⁻ (X = SiH3, silyl)", "ωB97M-V": 10.7, "PBE0-D3(BJ)": 10.77, "r²SCAN-D4": 10.69, "B2GP-PLYP-D3(BJ)": 10.66, "CCSD(T)": 10.69}, {"member": "e⁻ + BCl3 → BCl2⁺ + Cl + 2 e⁻ (X = Cl)", "ωB97M-V": 12.37, "PBE0-D3(BJ)": 12.46, "r²SCAN-D4": 12.42, "B2GP-PLYP-D3(BJ)": 12.31, "CCSD(T)": 12.39}, {"member": "e⁻ + BBr3 → BBr2⁺ + Br + 2 e⁻ (X = Br)", "ωB97M-V": 11.26, "PBE0-D3(BJ)": 11.41, "r²SCAN-D4": 11.37, "B2GP-PLYP-D3(BJ)": 11.26, "CCSD(T)": 11.31}, {"member": "e⁻ + B(NCO)3 → B(NCO)2⁺ + NCO + 2 e⁻ (X = NCO, isocyanato)", "ωB97M-V": 12.17, "PBE0-D3(BJ)": 12.25, "r²SCAN-D4": 12.17, "B2GP-PLYP-D3(BJ)": 12.29, "CCSD(T)": 12.33}, {"member": "e⁻ + B(NH2)3 → B(NH2)2⁺ + NH2 + 2 e⁻ (X = NH2, amido)", "ωB97M-V": 11.07, "PBE0-D3(BJ)": 11.08, "r²SCAN-D4": 10.96, "B2GP-PLYP-D3(BJ)": 11.06, "CCSD(T)": 11.16}, {"member": "e⁻ + B(NHMe)3 → B(NHMe)2⁺ + NHMe + 2 e⁻ (X = NHMe, methylamido)", "ωB97M-V": 10.35, "PBE0-D3(BJ)": 10.32, "r²SCAN-D4": 10.2, "B2GP-PLYP-D3(BJ)": 10.31, "CCSD(T)": 10.43}, {"member": "e⁻ + B(OH)3 → B(OH)2⁺ + OH + 2 e⁻ (X = OH, hydroxo)", "ωB97M-V": 12.96, "PBE0-D3(BJ)": 12.96, "r²SCAN-D4": 12.94, "B2GP-PLYP-D3(BJ)": 12.98, "CCSD(T)": 13.11}, {"member": "e⁻ + B(OMe)3 → B(OMe)2⁺ + OCH3 + 2 e⁻ (X = OMe, methoxo)", "ωB97M-V": 11.66, "PBE0-D3(BJ)": 11.6, "r²SCAN-D4": 11.59, "B2GP-PLYP-D3(BJ)": 11.65, "CCSD(T)": 11.86}, {"member": "e⁻ + B(OEt)3 → B(OEt)2⁺ + OEt + 2 e⁻ (X = OEt, ethoxo)", "note": "OEt keeps 1 imaginary mode, of up to 64i cm⁻¹, which pushing the atoms that way didn't remove.", "ωB97M-V": 11.36, "PBE0-D3(BJ)": 11.26, "r²SCAN-D4": 11.22, "B2GP-PLYP-D3(BJ)": 11.37, "CCSD(T)": 11.58}, {"member": "e⁻ + B(OiPr)3 → B(OiPr)2⁺ + OiPr + 2 e⁻ (X = OiPr, isopropoxo)", "ωB97M-V": 11.27, "PBE0-D3(BJ)": 11.15, "r²SCAN-D4": 11.1, "B2GP-PLYP-D3(BJ)": 11.26}, {"member": "e⁻ + B(SH)3 → B(SH)2⁺ + SH + 2 e⁻ (X = SH, sulfanyl)", "ωB97M-V": 11.16, "PBE0-D3(BJ)": 11.28, "r²SCAN-D4": 11.19, "B2GP-PLYP-D3(BJ)": 11.15, "CCSD(T)": 11.23}, {"member": "e⁻ + B(SMe)3 → B(SMe)2⁺ + SMe + 2 e⁻ (X = SMe, methanethiolato)", "ωB97M-V": 10.53, "PBE0-D3(BJ)": 10.58, "r²SCAN-D4": 10.48, "B2GP-PLYP-D3(BJ)": 10.5, "CCSD(T)": 10.63}], "agreement": {"margin": 0.05, "all methods": {"on_each_member's_sign": {"agree": 18, "disagree": 0}, "on_each_pair's_order": {"agree": 145, "disagree": 3, "too_close_to_tell": 5}}, "PBE0-D3(BJ) against ωB97M-V": {"on_each_member's_sign": {"agree": 18, "disagree": 0}, "on_each_pair's_order": {"agree": 147, "disagree": 2, "too_close_to_tell": 4}, "mean_difference": 0.00944, "mean_absolute_difference_as_percent_of_the_mean_size": 0.6, "mean_absolute_difference_in_changes_between_members_as_percent_of_their_mean_size": 8.5}, "r²SCAN-D4 against ωB97M-V": {"on_each_member's_sign": {"agree": 18, "disagree": 0}, "on_each_pair's_order": {"agree": 146, "disagree": 3, "too_close_to_tell": 4}, "mean_difference": -0.0728, "mean_absolute_difference_as_percent_of_the_mean_size": 1.0, "mean_absolute_difference_in_changes_between_members_as_percent_of_their_mean_size": 12.0}, "B2GP-PLYP-D3(BJ) against ωB97M-V": {"on_each_member's_sign": {"agree": 18, "disagree": 0}, "on_each_pair's_order": {"agree": 150, "disagree": 0, "too_close_to_tell": 3}, "mean_difference": -0.0222, "mean_absolute_difference_as_percent_of_the_mean_size": 0.4, "mean_absolute_difference_in_changes_between_members_as_percent_of_their_mean_size": 4.8}, "CCSD(T) against ωB97M-V": {"on_each_member's_sign": {"agree": 15, "disagree": 0}, "on_each_pair's_order": {"agree": 104, "disagree": 0, "too_close_to_tell": 1}, "mean_difference": 0.104, "mean_absolute_difference_as_percent_of_the_mean_size": 0.9, "mean_absolute_difference_in_changes_between_members_as_percent_of_their_mean_size": 7.8}}}, {"quantity": "the threshold at 0 K of dissociative attachment, with the electron on what remains, in eV", "methods_and_checks": ["A threshold is the least energy that an electron has to bring for the parts at rest, with no barrier or resonance calculated, and a negative one means that the step gives out energy. Single points in PySCF, in a triple-zeta basis with diffuse functions (quadruple zeta for CCSD(T)), on ωB97X-D3(BJ) structures, with a shared spin–orbit shift and, unless the value is vertical, zero-point energy. A member may never have been made. Each ion has the lowest form that any start reached. Other isomers weren't searched for, and may lie lower. Thresholds of attachment aren't checked against measurements."], "members": [{"member": "e⁻ + BH3 → BH2⁻ + H (X = H)", "note": "The singlet of BH2⁻ lies too close to its triplet to be sure of its spin.", "ωB97M-V": 4.25, "PBE0-D3(BJ)": 3.91, "r²SCAN-D4": 3.8, "B2GP-PLYP-D3(BJ)": 4.26, "CCSD(T)": 4.22}, {"member": "e⁻ + BMe3 → BMe2⁻ + CH3 (X = Me)", "ωB97M-V": 4.43, "PBE0-D3(BJ)": 4.41, "r²SCAN-D4": 4.23, "B2GP-PLYP-D3(BJ)": 4.36, "CCSD(T)": 4.24}, {"member": "e⁻ + BEt3 → BEt2⁻ + C2H5 (X = Et)", "ωB97M-V": 4.04, "PBE0-D3(BJ)": 3.98, "r²SCAN-D4": 3.81, "B2GP-PLYP-D3(BJ)": 3.97, "CCSD(T)": 3.89}, {"member": "e⁻ + B(iPr)3 → B(iPr)2⁻ + iPr (X = iPr, isopropyl)", "ωB97M-V": 3.87, "PBE0-D3(BJ)": 3.79, "r²SCAN-D4": 3.59, "B2GP-PLYP-D3(BJ)": 3.86}, {"member": "e⁻ + B(CF3)3 → B(CF3)2⁻ + CF3 (X = CF3, trifluoromethyl)", "note": "The singlet of B(CF3)2⁻ lies too close to its triplet to be sure of its spin.", "ωB97M-V": 2.34, "PBE0-D3(BJ)": 1.92, "r²SCAN-D4": 1.72, "B2GP-PLYP-D3(BJ)": 2.15}, {"member": "e⁻ + B(vinyl)3 → B(vinyl)2⁻ + C2H3 (X = vinyl, vinyl)", "ωB97M-V": 4.07, "PBE0-D3(BJ)": 3.76, "r²SCAN-D4": 3.45, "B2GP-PLYP-D3(BJ)": 4.13, "CCSD(T)": 4.2}, {"member": "e⁻ + B(SiH3)3 → B(SiH3)2⁻ + SiH3 (X = SiH3, silyl)", "ωB97M-V": 1.88, "PBE0-D3(BJ)": 1.69, "r²SCAN-D4": 1.46, "B2GP-PLYP-D3(BJ)": 1.94, "CCSD(T)": 1.86}, {"member": "e⁻ + BCl3 → BCl2⁻ + Cl (X = Cl)", "ωB97M-V": 3.74, "PBE0-D3(BJ)": 3.85, "r²SCAN-D4": 3.85, "B2GP-PLYP-D3(BJ)": 3.78, "CCSD(T)": 3.61}, {"member": "e⁻ + BBr3 → BBr2⁻ + Br (X = Br)", "ωB97M-V": 2.56, "PBE0-D3(BJ)": 2.75, "r²SCAN-D4": 2.74, "B2GP-PLYP-D3(BJ)": 2.7, "CCSD(T)": 2.47}, {"member": "e⁻ + B(NCO)3 → B(NCO)2⁻ + NCO (X = NCO, isocyanato)", "ωB97M-V": 4.43, "PBE0-D3(BJ)": 4.5, "r²SCAN-D4": 4.41, "B2GP-PLYP-D3(BJ)": 4.57, "CCSD(T)": 4.32}, {"member": "e⁻ + B(NH2)3 → B(NH2)2⁻ + NH2 (X = NH2, amido)", "ωB97M-V": 5.37, "PBE0-D3(BJ)": 5.29, "r²SCAN-D4": 5.14, "B2GP-PLYP-D3(BJ)": 5.31, "CCSD(T)": 5.17}, {"member": "e⁻ + B(NHMe)3 → B(NHMe)2⁻ + NHMe (X = NHMe, methylamido)", "ωB97M-V": 4.97, "PBE0-D3(BJ)": 4.85, "r²SCAN-D4": 4.68, "B2GP-PLYP-D3(BJ)": 4.94, "CCSD(T)": 4.85}, {"member": "e⁻ + B(OH)3 → B(OH)2⁻ + OH (X = OH, hydroxo)", "ωB97M-V": 5.76, "PBE0-D3(BJ)": 5.78, "r²SCAN-D4": 5.75, "B2GP-PLYP-D3(BJ)": 5.83, "CCSD(T)": 5.74}, {"member": "e⁻ + B(OMe)3 → B(OMe)2⁻ + OCH3 (X = OMe, methoxo)", "ωB97M-V": 5.25, "PBE0-D3(BJ)": 5.17, "r²SCAN-D4": 5.13, "B2GP-PLYP-D3(BJ)": 5.38, "CCSD(T)": 5.31}, {"member": "e⁻ + B(OEt)3 → B(OEt)2⁻ + OEt (X = OEt, ethoxo)", "note": "OEt keeps 1 imaginary mode, of up to 64i cm⁻¹, which pushing the atoms that way didn't remove.", "ωB97M-V": 5.23, "PBE0-D3(BJ)": 5.15, "r²SCAN-D4": 5.09, "B2GP-PLYP-D3(BJ)": 5.37, "CCSD(T)": 5.3}, {"member": "e⁻ + B(OiPr)3 → B(OiPr)2⁻ + OiPr (X = OiPr, isopropoxo)", "ωB97M-V": 5.32, "PBE0-D3(BJ)": 5.24, "r²SCAN-D4": 5.17, "B2GP-PLYP-D3(BJ)": 5.45}, {"member": "e⁻ + B(SH)3 → B(SH)2⁻ + SH (X = SH, sulfanyl)", "ωB97M-V": 3.2, "PBE0-D3(BJ)": 3.21, "r²SCAN-D4": 3.12, "B2GP-PLYP-D3(BJ)": 3.2, "CCSD(T)": 3.1}, {"member": "e⁻ + B(SMe)3 → B(SMe)2⁻ + SMe (X = SMe, methanethiolato)", "ωB97M-V": 3.24, "PBE0-D3(BJ)": 3.29, "r²SCAN-D4": 3.21, "B2GP-PLYP-D3(BJ)": 3.3, "CCSD(T)": 3.2}], "agreement": {"margin": 0.05, "all methods": {"on_each_member's_sign": {"agree": 18, "disagree": 0}, "on_each_pair's_order": {"agree": 136, "disagree": 7, "too_close_to_tell": 10}}, "PBE0-D3(BJ) against ωB97M-V": {"on_each_member's_sign": {"agree": 18, "disagree": 0}, "on_each_pair's_order": {"agree": 144, "disagree": 3, "too_close_to_tell": 6}, "mean_difference": -0.0783, "mean_absolute_difference_as_percent_of_the_mean_size": 3.1, "mean_absolute_difference_in_changes_between_members_as_percent_of_their_mean_size": 13.4}, "r²SCAN-D4 against ωB97M-V": {"on_each_member's_sign": {"agree": 18, "disagree": 0}, "on_each_pair's_order": {"agree": 139, "disagree": 3, "too_close_to_tell": 11}, "mean_difference": -0.2, "mean_absolute_difference_as_percent_of_the_mean_size": 5.7, "mean_absolute_difference_in_changes_between_members_as_percent_of_their_mean_size": 19.6}, "B2GP-PLYP-D3(BJ) against ωB97M-V": {"on_each_member's_sign": {"agree": 18, "disagree": 0}, "on_each_pair's_order": {"agree": 146, "disagree": 2, "too_close_to_tell": 5}, "mean_difference": 0.0306, "mean_absolute_difference_as_percent_of_the_mean_size": 1.9, "mean_absolute_difference_in_changes_between_members_as_percent_of_their_mean_size": 8.0}, "CCSD(T) against ωB97M-V": {"on_each_member's_sign": {"agree": 15, "disagree": 0}, "on_each_pair's_order": {"agree": 96, "disagree": 2, "too_close_to_tell": 7}, "mean_difference": -0.0627, "mean_absolute_difference_as_percent_of_the_mean_size": 2.3, "mean_absolute_difference_in_changes_between_members_as_percent_of_their_mean_size": 8.8}}}]}